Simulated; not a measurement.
{"formula": "Rb2SbO(OH)5", "space_group": "P-1", "property": "refractive index and optical absorption", "method": {"name": "r²SCAN by independent particles, moved to HSE06's gap, without excitons, local fields, phonons or spin–orbit coupling", "program": "dft", "known_error": "In our tests on 54 crystals with direct gaps over 1.2 eV, it missed the refractive index measured below the gap by 3% on average, while Abbe numbers were about a quarter too high, and absorption near the edge was often only half the measured."}, "notes": ["If p, d or f levels of Sb form a band edge, spin–orbit coupling mixes them, which can brighten a weak or forbidden transition, though not one that parity forbids, and can shrink the spread between polarisations.", "The remaining notes are on the crystal's structure and ground state.", "The gap in r²SCAN is typically 20 to 30% too narrow, by our tests."], "structure": {"cell": {"a": 5.353, "b": 6.808, "c": 9.348, "alpha": 84.45, "beta": 78.54, "gamma": 86.55}, "sites": [["Rb", "2i", 0.1665, 0.2301, 0.4164], ["Rb", "2i", 0.27, 0.693, 0.9251], ["Sb", "2i", 0.4687, 0.2311, 0.7256], ["O", "2i", 0.2215, 0.4502, 0.6739], ["O", "2i", 0.2292, 0.0198, 0.7046], ["O", "2i", 0.2535, 0.2485, 0.9256], ["O", "2i", 0.3143, 0.564, 0.2237], ["O", "2i", 0.3167, 0.9802, 0.1765], ["O", "2i", 0.3512, 0.7826, 0.4707], ["H", "2i", 0.1329, 0.5899, 0.2615], ["H", "2i", 0.1355, 0.9582, 0.2127], ["H", "2i", 0.3002, 0.9471, 0.618], ["H", "2i", 0.2987, 0.1416, 0.9941], ["H", "2i", 0.3009, 0.5484, 0.596]], "relaxed_in": "r²SCAN", "starting_structure": "a guess, made by putting other elements into another crystal's structure, and relaxing or resizing it with learned potentials"}, "values": {"refractive_index_at_long_wavelengths": 1.63, "electronic_permittivity": 2.65, "refractive_index_at_589_nm": 1.64, "refractive_index_at_589_nm_by_polarisation": {"at 32° from a": 1.63, "at 26° from b": 1.64, "at 35° from c": 1.66}, "birefringence_at_long_wavelengths": 0.037, "birefringence_at_589_nm": 0.038, "abbe_number": 56, "onset_of_direct_absorption_at_1_per_μm_eV": 5.13, "onset_above_band_gap_eV": 0.16, "onset_of_direct_absorption_at_10_per_μm_eV": 6.31, "direct_absorption_at_589_nm_per_μm": 0, "efficiency_of_an_ideal_solar_cell_0.5_μm_thick_by_direct_absorption_percent": 0.0}, "ground_state": {"method": "r²SCAN", "program": "dft", "energy_above_hull_meV_per_atom": 0, "magnetic_order": "none"}, "notes_on_the_results": {"notes": ["Every transition is moved up by 1.12 eV, which makes the least direct gap 4.99 eV, as in HSE06. That is also its band gap, to within 0.02 eV.", "The transition across r²SCAN's least direct gap, at Γ, is weak: its Kane energy 2|p|²/m is 0.53 eV, as a mean over polarisations. The first transition at that point whose mean Kane energy is 1 eV or more lies 1.12 eV higher.", "Some polarisation reaches 1 per μm at 5.02 eV, and at 5.99 eV all of them do, a spread of 0.97 eV. The first polarisation lies at 31° from a and the last at 33° from c, 88° apart.", "Up to 12 eV, the mean ε₂, smoothed by 0.1 eV, has peaks of 0.89 at 7.4 eV and 2.6 at 9.9 eV.", "The onsets share the error of HSE06's gap. In our tests on crystals other than halides to which it gave 4 to 6 eV, HSE06 missed 14 measured band gaps by 0.4 eV on average, nearly always too narrow, and 28 edges of absorption by as much, either way."]}, "run_times": {"this_property": ["HSE06 single point with band energies (28 atoms, 18 k-points, bands at 7 k-points): 13 s on 16 vCPUs (AMD EPYC).", "r²SCAN single point with independent-particle optics (28 atoms, 60 k-points, 30-point k-mesh for the optics, 150 bands, k·p interpolation between the k-points): 16 s on 16 vCPUs (AMD EPYC).", "r²SCAN single point with independent-particle optics (28 atoms, 60 k-points, 1 k-point for the optics, 46 empty bands): 10 s on 16 vCPUs (AMD EPYC).", "Together these used 10 vCPU-minutes."]}}